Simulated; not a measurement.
{"formula": "VW2Se4S2", "space_group": "P3m1", "property": "relaxed structure and formation energy", "method": {"name": "r²SCAN+rVV10", "program": "our DFT code", "known_error": "On layered crystals in our tests, it missed measured formation enthalpies by 0.08 eV per atom and volumes by 1.9% on average. Its competing phases and elements may have used any of our builds. Put on one zero, their energies agreed within 0.13 meV per atom in nine of ten, but about one magnetic run in fifty ended in another state."}, "notes": ["The values with spin–orbit coupling rest on a further run, with no atom moved and the spins started along c. All the others leave it out. In our tests on six compounds, our DFT code and VASP differed by 0.01 eV per atom on average in the coupling's effect on the formation energy.", "The hull is built from a list of measured and predicted phases of these elements, in the same method. Most of those were relaxed by a learned potential and then loosely by DFT, which in a few left the potential's cell as it was.", "In our tests the cohesive energies of 22 transition metals missed by 0.4 eV per atom on average, and a compound carries its elements' errors in proportion.", "A label such as W1 counts that element's sites, in the structure's order.", "The formation energy is relative to bcc V, bcc W, trigonal Se and orthorhombic S₈.", "Our list of phases has no other structure of this formula, so none was compared.", "r²SCAN+rVV10 can give a metal moments that are too large, or that the real one lacks, and can choose the wrong order."], "caution": "Some of these results are doubtful; see the notes after them.", "values": {"formation_energy_eV_per_atom": -0.744, "energy_above_hull_meV_per_atom": 52, "cohesive_energy_eV_per_atom": 5.04, "band_gap_eV": 0.0, "states_at_fermi_level_per_eV_per_atom": 0.11, "unenhanced_sommerfeld_coefficient_mJ_per_K2_per_mol_of_atoms": 0.26, "density_g_per_cm3": 7.27, "volume_Å3_per_atom": 20.27, "magnetic_order": "ferromagnetic", "kind_of_order_is_decided_in_this_method": false, "net_moment_μB_per_formula_unit": 1.03, "formation_energy_with_spin_orbit_eV_per_atom": -0.728, "band_gap_with_spin_orbit_eV": 0.0, "states_at_fermi_level_with_spin_orbit_per_eV_per_atom": 0.14, "dimensions_of_bonding": 2, "is_polar": true, "nearest_neighbours_Å": {"V–S": 2.38, "W–Se": 2.52}, "neighbours": {"V": "6 S at 2.38 Å and 6 V at 3.27 Å [VS₆ trigonal prism]", "W1 and W2": "6 Se at 2.52 Å and 6 W at 3.27 Å [WSe₆ trigonal prism]", "Se1, Se2, Se3 and Se4": "3 W at 2.52 Å", "S1 and S2": "3 V at 2.38 Å"}, "lowest_mixture_of_other_formulas": [{"formula": "WS2", "space_group": "P6_3/mmc", "share_of_atoms": 0.333, "formation_energy_eV_per_atom": -0.916, "structure_is_from": "the Materials Project"}, {"formula": "WSe2", "space_group": "P6_3/mmc", "share_of_atoms": 0.333, "formation_energy_eV_per_atom": -0.614, "structure_is_from": "the Materials Project"}, {"formula": "V5Se8", "space_group": "C2/m", "share_of_atoms": 0.249, "formation_energy_eV_per_atom": -0.987, "structure_is_from": "the Materials Project"}, {"formula": "V2Se9", "space_group": "C2/c", "share_of_atoms": 0.084, "formation_energy_eV_per_atom": -0.471, "structure_is_from": "the Materials Project"}], "energy_above_that_mixture_meV_per_atom": 52}, "structure": {"cell": {"a": 3.267, "c": 19.731}, "sites": [["V", "1a", 0, 0, 0], ["W", "1a", 0, 0, 0.3481], ["W", "1b", "1/3", "2/3", 0.6815], ["Se", "1a", 0, 0, 0.5965], ["Se", "1a", 0, 0, 0.7665], ["Se", "1b", "1/3", "2/3", 0.2631], ["Se", "1b", "1/3", "2/3", 0.433], ["S", "1b", "1/3", "2/3", 0.0739], ["S", "1b", "1/3", "2/3", 0.926]], "relaxed_in": "r²SCAN+rVV10", "before_relaxation": {"source": "a calculated one from the Alexandria database", "space_group": "P3m1", "cell": {"a": 3.281, "c": 21.381}, "sites": [["V", "1a", 0, 0, 0], ["W", "1a", 0, 0, 0.3441], ["W", "1b", "1/3", "2/3", 0.6828], ["Se", "1a", 0, 0, 0.6034], ["Se", "1a", 0, 0, 0.7623], ["Se", "1b", "1/3", "2/3", 0.2647], ["Se", "1b", "1/3", "2/3", 0.4236], ["S", "1b", "1/3", "2/3", 0.0685], ["S", "1b", "1/3", "2/3", 0.9316]]}}, "notes_on_the_results": {"notes": ["DFT reaches this structure both by itself and after a learned potential has taken the relaxation's first steps. No distortion of lower symmetry was looked for, except any that an order of spins or orbitals brings, so the crystal may be unstable against one.", "The states at the Fermi level are averaged over about 0.1 eV. Its bands overlap so little that this average may be what gives it most of them, so they and the Sommerfeld coefficient are only rough.", "Through its 6 S, V shares edges with 6 V. Through its 6 Se, each W shares edges with 6 W.", "The strongest bonds, judged by their lengths, form layers, and the shortest contact between those is Se–S at 3.67 Å.", "The magnetic order is undecided, since the lowest states are too close to rank with confidence.", "It has no gap, as the valence and conduction bands overlap, by at least 0.19 eV.", "With spin–orbit coupling it has no gap, as the valence and conduction bands, of both spins together, overlap by at least 0.14 eV. Without it there is none, as they overlap by at least 0.19 eV. The two overlaps come from different k-points, so a change in them needn't all be the coupling's.", "Its bands, in r²SCAN+rVV10, touch or overlap only slightly, and that functional can close a real gap."]}, "run_times": {"relaxation_and_ground_state": ["The learned potential PET-OMat, first guess at the structure, which DFT may not use (9 atoms): 10 s on 4 vCPUs (AMD EPYC).", "Our DFT code, r²SCAN+rVV10 single point, 3 runs (9 atoms): from 14 s to 17 s (both of those: 98 k-points, spin-polarised) on 4 vCPUs (AMD EPYC), summing to 47 s.", "Our DFT code, r²SCAN+rVV10 single point, 11 runs (spin-polarised, light settings): from 10 s (9 atoms, 288 k-points) to 2.3 min (36 atoms, 72 k-points) on 16 vCPUs (AMD EPYC), summing to 7.1 min.", "Our DFT code, r²SCAN+rVV10 relaxation, 8 runs (spin-polarised): from 11 s (9 atoms, 144 k-points, 2 steps) to 48 s (18 atoms, 121 k-points, 7 steps) on 16 vCPUs (AMD EPYC), summing to 3.5 min.", "Our DFT code, r²SCAN+rVV10 single point with band energies, 4 runs (9 atoms, 450 k-points, spin-polarised): from 13 s (bands at 19 k-points) to 53 s (bands at 428 k-points) on 16 vCPUs (AMD EPYC), summing to 1.9 min.", "Our DFT code, r²SCAN+rVV10 single point with density of states (9 atoms, 144 k-points, 1,152-point k-mesh for the density of states, spin-polarised): 19 s on 16 vCPUs (AMD EPYC).", "Our DFT code, r²SCAN+rVV10+SOC single point with density of states (9 atoms, 144 k-points, 1,152-point k-mesh for the density of states): 75 s on 16 vCPUs (AMD EPYC).", "Our DFT code, r²SCAN+rVV10+SOC single point with band energies (9 atoms, 144 k-points, bands at 15 k-points): 32 s on 16 vCPUs (AMD EPYC).", "Together these used 3.9 vCPU-hours."]}}